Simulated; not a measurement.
{"formula": "Hf2VPd", "space_group": "P4/mmm", "property": "electric field gradients and quadrupole couplings", "method": {"name": "r²SCAN", "program": "our DFT code", "known_error": "In our tests on 74 crystals, none a known magnet or with a U, 83 quadrupole couplings lay typically 10% from the measured ones, but small ones can be far off, and in four salts with nearly degenerate d orbitals Fe's Mössbauer splittings were mostly 1.6 to 3 times too large."}, "notes": ["The gradients are for atoms at rest. Vzz is the tensor's principal value of largest size. A coupling is the size of eQVzz/h, for the isotope's tabulated quadrupole moment Q (Stone, IAEA, INDC(NDS)-0833, 2021).", "Spin–orbit coupling is left out, which can move the gradients at and beside Hf. In our tests it moved some heavy elements' by next to nothing, and Bi's in Bi₂Se₃ by over half.", "The gradient at Pd is what is left of large parts that cancel. In our repeats of gradients over 0.3 × 10²¹ V/m² that passed our other checks, our DFT code's and VASP's sizes differed by over a quarter at 3 of 36 sites of Pd and 12 of 55 of Pt.", "The gradients are those of the magnetic state, whose order, uneven filling of the orbitals or slight distortion can give a site a gradient or an asymmetry that the structure's symmetry forbids. Where it makes a site's atoms differ, the largest is given. An NQR line leaves out the hyperfine field of that order, which would split it.", "The remaining notes are on the crystal's structure and ground state.", "A non-collinear magnetic order, of which none was calculated, may be lower.", "r²SCAN can give a metal moments that are too large, or that the real one lacks, and can choose the wrong order."], "caution": "Some of these results are doubtful; see the notes after them.", "values": {"sites": {"Hf": {"Vzz_1e21_V_per_m2": 3.5, "asymmetry": 0.33, "isotope": "177Hf", "quadrupole_coupling_size_MHz": 285, "highest_NQR_line_MHz": 60.5}, "V": {"Vzz_1e21_V_per_m2": 3.86, "asymmetry": 0.05, "Vzz_axis": "along c", "isotope": "51V", "quadrupole_coupling_size_MHz": 4.86, "highest_NQR_line_MHz": 1.04}, "Pd": {"Vzz_1e21_V_per_m2": -10.1, "asymmetry": 0.08, "isotope": "105Pd", "quadrupole_coupling_size_MHz": 162, "highest_NQR_line_MHz": 48.5}}}, "structure": {"cell": {"a": 3.318, "c": 6.542}, "sites": [["Hf", "2g", 0, 0, 0.246], ["V", "1c", 0.5, 0.5, 0], ["Pd", "1d", 0.5, 0.5, 0.5]], "relaxed_in": "r²SCAN", "starting_structure": "a calculated one from the Alexandria database"}, "ground_state": {"method": "r²SCAN", "program": "our DFT code", "energy_above_hull_meV_per_atom": 12, "magnetic_order": "antiferromagnetic"}, "notes_on_the_results": {"notes": ["By Löwdin's projections, V's d orbitals hold 3.92 electrons, and dxy + dx²−y² − (dxz + dyz)/2 − dz² is 0.00, with z along the axis of Vzz. These counts move charge from anions to cations, so they compare only between sites with like neighbours, and to about 0.03 electron. A positive imbalance makes Vzz more positive, but uneven p orbitals, which aren't counted, often outweigh it.", "At Hf and Pd, a coarser mesh of k-points may change the gradient by up to a quarter, or by 0.04 × 10²¹ V/m² where it is small.", "The remaining notes are on the crystal's structure and ground state.", "In its magnetic order, a distortion strains the crystal by up to 0.3% and shifts atoms by up to 0.04 Å, which is averaged out in the structure that is given."]}, "run_times": {"this_property": ["Our DFT code, r²SCAN single point with electric field gradients, 2 runs (16 atoms, spin-polarised): 62 s (324 k-points) and 91 s (704 k-points) on 16 vCPUs (AMD EPYC).", "Our DFT code, r²SCAN single point (16 atoms, 864 k-points, spin-polarised): 2.6 min on 16 vCPUs (AMD EPYC).", "Together these used 83 vCPU-minutes."]}}